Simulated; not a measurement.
{"formula": "LaZn2GaAl", "space_group": "Imm2", "property": "surface energy and work function", "of": {"face": "(0 1 1)", "terminations": ["half a plane of La, with Zn at 0.99 Å beneath it as cut", "half a plane of La, with Al at 0.99 Å beneath it as cut"]}, "method": {"name": "r²SCAN on a slab", "program": "dft", "known_error": "In our r²SCAN tests, work functions were 0.2 eV too low on average and up to 0.7 (37 faces of 16 crystals), and five elements' mean surface energies within 21% of measurement; compounds' are untested."}, "notes": ["The surface stress is rough: in our test on one face of a metal, it went from 0.8 to 1.9 N/m with the mesh and the thickness.", "The cut leaves half of one plane on each side, and a face that ends in a whole plane can have very different values.", "The cut breaks 16.2 La–Zn (3.28 to 3.46 Å), 12.1 Zn–Al (2.56 to 3.01 Å), 8.1 La–Al (3.45 Å), 8.1 La–Ga (3.23 Å) and 4.0 Zn–Ga (2.61 Å) bonds per nm², for the two new faces together.", "The slab's two sides differ, so its energy and stress are their means, and any pair of numbers is in the order of the terminations.", "The slab is bare and stoichiometric. A learned potential (PET-OMat) chose its cut and starting positions, from which r²SCAN relaxed it, with its middle held. A reconstruction may have been missed, and no other thickness was tried."], "values": {"mean_surface_energy_J_per_m2": 1.36, "work_function_eV": [3.03, 3.11], "mean_tensile_surface_stress_averaged_over_directions_N_per_m": 0.9, "outer_atoms_move_out_from_slab_middle_A": [{"La": -0.17}, {"La": -0.21}]}, "structure": {"cell": {"a": 4.245, "b": 4.258, "c": 10.859}, "sites": [["La", "2a", 0, 0, 0], ["Zn", "2a", 0, 0, 0.3799], ["Zn", "2b", 0, 0.5, 0.7489], ["Ga", "2a", 0, 0, 0.6095], ["Al", "2b", 0, 0.5, 0.2498]], "relaxed_in": "r²SCAN", "starting_structure": "a calculated one from the Alexandria database", "slab": {"atoms": 40, "thickness_A": 15.9, "surface_cell": {"a": 4.24, "b": 11.66, "gamma": 90.0}}}, "ground_state": {"method": "r²SCAN", "program": "dft", "energy_above_hull_meV_per_atom": 6, "magnetic_order": "none"}, "notes_on_the_results": {"notes": ["Another cut of this face gives 1.33 J/m², as the mean of its two sides."]}, "run_times": {"this_property": ["The learned potential PET-OMat, first guess at the structure, which DFT may not use (5 atoms): 8 s on 4 vCPUs (AMD EPYC).", "The learned potential PET-OMat, screening and relaxations of candidate slabs, 3 runs (at most 112 atoms): from 40 s (1 face) to 2.2 min (12 faces) on 16 vCPUs (AMD EPYC), summing to 3.8 min.", "r²SCAN relaxation in a fixed cell, 5 runs (cell with vacuum): from 32 s (15 atoms, 81 k-points, 5 steps) to 2.9 min (40 atoms, 36 k-points, 5 steps) on 16 vCPUs (Intel Xeon), summing to 7.0 min.", "r²SCAN single point, 8 runs: from 28 s (5 atoms, 2,873 k-points) to 2.2 min (30 atoms, 81 k-points, cell with vacuum) on 16 vCPUs (Intel Xeon), summing to 9.2 min.", "r²SCAN single point, 2 runs (5 atoms): 2.1 min (2,028 k-points) and 2.5 min (2,025 k-points) on 4 vCPUs (Intel Xeon).", "Together these used 5.7 vCPU-hours.", "These runs were for 5 cuts of its faces together."]}}